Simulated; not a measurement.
{"formula": "Pd5Pt4Au", "space_group": "P4/mmm", "property": "magnetic ordering temperature, exchange couplings and magnons", "method": {"name": "r²SCAN linear response, with a classical Monte Carlo", "program": "The DFT code and UppASD 6.0.2"}, "notes": ["The spins are turned slightly, with all the electrons free to relax, and the energy is mapped on E = −Σ J e·e over pairs of unit vectors, so a positive J favours parallel spins.", "The Curie–Weiss temperature is much rougher than an ordering temperature, and can have the wrong sign where couplings compete.", "A coupling's neighbours are the number of such pairs that an atom of its first site has, on average.", "An element's sites are numbered as they come in the structure.", "The values leave out spin–orbit coupling."], "caution": "Some of these results are doubtful; see the notes after them.", "structure": {"cell": {"a": 2.782, "c": 19.759}, "sites": [["Pd", "1a", 0, 0, 0], ["Pd", "2g", 0, 0, 0.1977], ["Pd", "2g", 0, 0, 0.3953], ["Pt", "2h", 0.5, 0.5, 0.0991], ["Pt", "2h", 0.5, 0.5, 0.2962], ["Au", "1d", 0.5, 0.5, 0.5]], "relaxed_in": "r²SCAN", "starting_structure": "a calculated one from the Alexandria database"}, "values": {"curie_temperature_K": 158, "mean_field_temperature_K": 223, "curie_weiss_temperature_K": 213, "model_keeps_the_order": true, "magnon_bandwidth_meV": 606, "spin_wave_stiffness_meV_Å2": 268, "exchange_stiffness_pJ_per_m": 1.8, "mean_spins_with_what_they_induce_μB": {"Pd1": 0.27, "Pd2": 0.33, "Pt1": 0.3, "Pt2": 0.5}, "chief_couplings": [{"pair": "Pd2–Pt2", "distance_Å": 2.77, "neighbours": 4, "J_meV": 6.95}, {"pair": "Pd2–Pt2", "distance_Å": 12.88, "neighbours": 8, "J_meV": -0.05}, {"pair": "Pd2–Pt1", "distance_Å": 2.77, "neighbours": 4, "J_meV": 6.4}, {"pair": "Pd2–Pt1", "distance_Å": 4.81, "neighbours": 8, "J_meV": 0.52}, {"pair": "Pd1–Pt1", "distance_Å": 2.78, "neighbours": 8, "J_meV": 5.26}, {"pair": "Pd1–Pd1", "distance_Å": 2.78, "neighbours": 4, "J_meV": 0.24}, {"pair": "Pd2–Pd2", "distance_Å": 2.78, "neighbours": 4, "J_meV": -0.98}, {"pair": "Pt1–Pt1", "distance_Å": 2.78, "neighbours": 4, "J_meV": 4.67}, {"pair": "Pt1–Pt1", "distance_Å": 3.93, "neighbours": 4, "J_meV": -1.12}, {"pair": "Pt2–Pt2", "distance_Å": 2.78, "neighbours": 4, "J_meV": 4.96}]}, "ground_state": {"method": "r²SCAN", "program": "dft", "energy_above_hull_meV_per_atom": 15, "magnetic_order": "ferromagnetic", "kind_of_order_is_decided_in_this_method": false}, "notes_on_the_results": {"notes": ["In this calculation it is a metal. The moment on Pd3 (0.19 μB) counts as induced, and not as a spin. Induced moments are by Hirshfeld's partitioning.", "All of one atom's couplings add up to: Pd1 +46.6, Pd2 +56.8, Pt1 +63.6, Pt2 +56.5 meV. The model fades them out between 12 and 24 Å, and each sum is of the faded ones, though the chief couplings are given whole.", "In the model this order is stable against every small turn, so no spiral, canting or other order lies lower.", "In one direction its order has next to no stiffness, since its layers or chains are hardly coupled or since couplings cancel, and a lone layer or chain of such spins never quite orders. So the Monte Carlo's figure is only an estimate: the temperature at which the order spreads across the finite sample that was simulated, or across one of its layers. Whether and where the real crystal orders would depend on its anisotropy and on quantum fluctuations, which are left out. Couplings that oppose this order cancel 31% of those that favour it. The Monte Carlo's figure is sensitive to errors in that share.", "The magnons are from linear spin-wave theory without anisotropy. Their stiffness is the geometric mean of three principal values that run from 140 to 370 meV Å². The higher magnons would be broadened by the electrons' spin flips. The model holds these small moments at a fixed size, so its magnons may be far off.", "The response is on a k-mesh of 648 points, with a smearing of 0.1 eV.", "Moments this small change their size as they turn, which the model leaves out, so the temperatures may be wrong by a factor of two or more.", "A metal's distant couplings converge slowly. In our test on 142 metals of up to 16 atoms, by the force theorem, a k-mesh 1.5 times as fine, with the couplings faded out by 36 Å, changed the mean-field temperature by a median 1%. It changed those stiffnesses and magnon speeds that we would give as values by a median 3%, and one in ten by over 14%, and it reversed the order's stability against small turns in 9 of the metals.", "The remaining notes are on the crystal's structure and ground state.", "The magnetic order is undecided, since the lowest states are too close to rank with confidence. DFT often gives a metal weak moments that the real one lacks, so this one's may not be real.", "The moments vanish in a run with spin–orbit coupling, so the magnetic order that is given may exist only without it."]}, "run_times": {"this_property": ["r²SCAN single point (10 atoms, 98 k-points, spin-polarised, light settings): 12 s on 4 vCPUs (AMD EPYC).", "r²SCAN single point with exchange couplings (10 atoms, 648 k-points, spin-polarised): 13 min on 16 vCPUs (Intel Xeon).", "UppASD, classical Heisenberg Monte Carlo temperature scan with the model's ground state and spin waves (7 spins and 9,322 couplings per cell, supercells of some thousands of spins): 19 min on 4 vCPUs (Intel Xeon).", "Together these used 4.7 vCPU-hours."]}}